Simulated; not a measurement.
{"formula": "Rb2CuVS4", "space_group": "Fddd", "property": "relaxed structure and ground state", "method": {"name": "RPBE", "program": "dft", "in_general": "The crystal is relaxed with density functional theory in a plane-wave PAW code, using RPBE, a GGA functional, with spin. DFT starts from a learned potential's guess (PET-MAD or PET-OMat) where that lies near the starting structure, and from the starting structure too where the guess goes far. A few collinear magnetic orders are tried wherever a moment survives, and the relaxation keeps the starting symmetry unless such an order lowers it. All this is at 0 K, for perfectly ordered crystals, without zero-point energy, spin–orbit coupling, a Hubbard U or long-range dispersion forces."}, "values": {"volume_Å3_per_atom": 30.67, "density_g_per_cm3": 2.8, "formation_energy_eV_per_atom": -1.024, "band_gap_eV": 1.25, "least_direct_gap_eV": 1.49, "magnetic_order": "none"}, "structure": {"origin_choice": 2, "cell": {"a": 5.531, "b": 14.178, "c": 25.031}, "sites": [["Rb", "16g", 0.125, 0.125, 0.4489], ["Cu", "8a", 0.125, 0.125, 0.125], ["V", "8b", 0.125, 0.125, 0.625], ["S", "32h", 0.1037, 0.2852, 0.9253]], "relaxed_in": "RPBE", "starting_structure": "a measured one from the Crystallography Open Database", "before_relaxation": {"space_group": "Fddd", "origin_choice": 2, "cell": {"a": 5.448, "b": 13.31, "c": 23.431}, "sites": [["Rb", "16g", 0.125, 0.125, 0.4469], ["Cu", "8a", 0.125, 0.125, 0.125], ["V", "8b", 0.125, 0.125, 0.625], ["S", "32h", 0.105, 0.2802, 0.9284]]}}, "measured": ["Measured at 293 K: a = 5.448 Å, b = 13.310 Å and c = 23.431 Å (Rumpf et al., European Journal of Solid State and Inorganic Chemistry 34, 1187, 1997; COD 4030899). The relaxed volume is 15.5% larger. In the measured cell, the relaxed fractional coordinates put every atom within 0.10 Å of its measured place."], "notes_on_the_results": {"notes": ["Relaxed Rb₂CuVS₄: space group Fddd, 16 atoms in the primitive cell, 30.67 Å³ per atom, 2.80 g/cm³", "Neighbours: Rb has 8 S at 3.54 to 3.85 Å. Cu has 4 S at 2.34 Å and 2 V at 2.77 Å [CuS₄ tetrahedron, angles 100 to 115°]. V has 4 S at 2.19 Å and 2 Cu at 2.77 Å [VS₄ tetrahedron]. S has 1 V at 2.19 Å, 1 Cu at 2.34 Å (V–S–Cu 75°) and 4 Rb at 3.54 to 3.85 Å.", "Formation energy: −1.024 eV per atom, from bcc Rb (space group Im-3m), fcc Cu (space group Fm-3m), bcc V (space group Im-3m) and orthorhombic S₈ (space group Fddd).", "Magnetism: no moments survive from a start with parallel spins.", "Band gap (RPBE): 1.25 eV, indirect, from a point near k = (0.5, 0, 0) to Γ. The least direct gap is 1.49 eV, at a point near k = (0.44, 0, 0). Here k is in the reciprocal axes of the conventional cell."]}, "run_times": {"this_calculation": ["RPBE single point, 2 runs (16 atoms): 11 s (20 k-points, spin-polarised) and 11 s (80 k-points) on 4 vCPUs (AMD EPYC).", "RPBE relaxation (16 atoms, 20 k-points, 6 steps): 12 s on 4 vCPUs (AMD EPYC).", "RPBE single point with band energies (16 atoms, 20 k-points, bands at 64 k-points): 34 s on 16 vCPUs (Intel Xeon).", "RPBE single point with band energies, 2 runs (16 atoms, 20 k-points): 11 s (bands at 21 k-points) and 15 s (bands at 22 k-points) on 4 vCPUs (AMD EPYC).", "Together these used 13 vCPU-minutes."]}}